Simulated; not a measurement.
{"formula": "Zr2Pd2Al", "space_group": "P4/mbm", "property": "plasma frequency and Fermi velocity", "method": {"name": "r²SCAN", "program": "The DFT code and BoltzTraP2 26.3.1", "known_error": "In our tests on 28 metals, its plasma frequencies missed the measured ones by 13% in the median and were mostly too high, most of all in the magnets Fe and FeSn, at 1.7 and 2.6 times the measured."}, "notes": ["BoltzTraP2 interpolated the bands from 285 irreducible k-points. The sums over the Fermi surface are at 300 K, without spin–orbit coupling. The plasma frequency is Drude's, unscreened. All electrons are taken to have one mean free path λ, which isn't calculated. Correlations that make electrons heavier are left out."], "structure": {"cell": {"a": 7.348, "c": 3.435}, "sites": [["Zr", "4g", 0.1734, 0.6734, 0], ["Pd", "4h", 0.3695, 0.8695, 0.5], ["Al", "2b", 0, 0, 0.5]], "relaxed_in": "r²SCAN", "starting_structure": "a calculated one from the Alexandria database"}, "values": {"plasma_frequency_eV": 3.66, "rms_fermi_velocity_1e5_m_per_s": 4.21, "resistivity_times_mean_free_path_1e-16_ohm_m2": 16.3, "lowest_plasma_frequency_eV": 2.73, "highest_plasma_frequency_eV": 5.03, "resistivity_times_mean_free_path_along_best_axis_1e-16_ohm_m2": 9.29, "resistivity_times_mean_free_path_along_worst_axis_1e-16_ohm_m2": 26.0}, "ground_state": {"method": "r²SCAN", "program": "dft", "energy_above_hull_meV_per_atom": 57, "magnetic_order": "none"}, "notes_on_the_results": {"notes": ["The plasma frequency is 2.73 eV in the ab plane and 5.03 along c, with a root mean square of 3.66. On their own k-mesh, these sums have 0.54 states per eV and atom at the Fermi level.", "The resistivity times λ is 26.0 × 10⁻¹⁶ Ω m² in the ab plane and 9.29 along c, with a harmonic mean of 16.3."]}, "run_times": {"this_property": ["r²SCAN single point with band energies (10 atoms, 252 k-points, bands at 54 k-points): 24 s on 4 vCPUs (Intel Xeon).", "r²SCAN single point with band energies, 4 runs (10 atoms, 252 k-points): from 8 s (bands at 126 k-points) to 26 s (bands at 320 k-points) on 16 vCPUs (Intel Xeon), summing to 60 s.", "BoltzTraP2, band interpolation and Boltzmann transport, 3 runs (10 atoms, 8 bands): from 2 s (54 irreducible k-points) to 3 s (285 irreducible k-points) on 4 vCPUs (AMD EPYC), summing to 7 s.", "Together these used 18 vCPU-minutes."]}}